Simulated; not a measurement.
{"formula": "K2SnF6", "space_group": "P-3m1", "property": "refractive index and optical absorption", "method": {"name": "r²SCAN by independent particles, moved to HSE06's gap, without excitons, local fields, phonons or spin–orbit coupling", "program": "dft", "known_error": "In our tests on 54 crystals with direct gaps over 1.2 eV, it missed the refractive index measured below the gap by 3% on average, while Abbe numbers were about a quarter too high, and absorption near the edge was often only half the measured."}, "notes": ["The onsets rest on HSE06's gap, which is too narrow in such halides, and leave out excitons, which lower a real edge and so take back part of that error. In our tests on five, that gap lay from 1.5 eV under the measured edge of absorption to 0.3 above it.", "The remaining notes are on the crystal's structure and ground state.", "The gap of a halide in r²SCAN is typically 25 to 35% too narrow, by our tests."], "caution": "The crystal's structure or ground state is in some doubt; see the notes after the results.", "values": {"refractive_index_at_long_wavelengths": 1.44, "electronic_permittivity": 2.06, "refractive_index_at_589_nm": 1.44, "refractive_index_at_589_nm_by_polarisation": {"across c": 1.45, "along c": 1.43}, "birefringence_at_long_wavelengths": 0.014, "birefringence_at_589_nm": 0.014, "abbe_number": 97, "onset_of_direct_absorption_at_1_per_μm_eV": 8.09, "onset_above_band_gap_eV": 0.23, "onset_of_direct_absorption_at_10_per_μm_eV": 8.48, "direct_absorption_at_589_nm_per_μm": 0, "efficiency_of_an_ideal_solar_cell_0.5_μm_thick_by_direct_absorption_percent": 0.0}, "structure": {"cell": {"a": 5.858, "c": 4.615}, "sites": [["K", "2d", "1/3", "2/3", 0.3012], ["Sn", "1a", 0, 0, 0], ["F", "6i", 0.1631, 0.8369, 0.7669]], "relaxed_in": "r²SCAN", "starting_structure": "a calculated one from the Materials Project"}, "ground_state": {"method": "r²SCAN", "program": "dft", "energy_above_hull_meV_per_atom": 0, "magnetic_order": "none"}, "notes_on_the_results": {"notes": ["Every transition is moved up by 1.43 eV, which makes the least direct gap 7.86 eV, as in HSE06. That is also its band gap.", "The transition across r²SCAN's least direct gap, at Γ, is forbidden or nearly so: its Kane energy 2|p|²/m is under 0.01 eV. The first transition at that point whose mean Kane energy is 1 eV or more lies 0.21 eV higher.", "Some polarisation reaches 1 per μm at 8.06 eV, and at 8.30 eV all of them do, a spread of 0.24 eV. By axis, it is first reached at 8.30 eV across c and 8.06 eV along c.", "Up to 15 eV, the mean ε₂, smoothed by 0.1 eV, has peaks of 1.2 at 9.5 eV, 1.5 at 11.6 eV, 1.2 at 12.2 eV and 2.1 at 13.2 eV.", "The remaining notes are on the crystal's structure and ground state.", "Learned potentials relaxed some other structures of this formula and put them higher, and DFT didn't calculate them, so one may still be lower."]}, "run_times": {"this_property": ["HSE06 single point with band energies (9 atoms, 48 k-points, bands at 1 k-point): 7 s on 16 vCPUs (AMD EPYC).", "r²SCAN single point with independent-particle optics (9 atoms, 150 k-points, 69 bands, k·p interpolation between the k-points): 19 s on 4 vCPUs (AMD EPYC).", "r²SCAN single point with independent-particle optics (9 atoms, 150 k-points, 1 k-point for the optics, 20 empty bands): 6 s on 4 vCPUs (AMD EPYC).", "Together these used 3.5 vCPU-minutes."]}}